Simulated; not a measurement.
{"formula": "Cs3LiPa2Se6", "space_group": "C2/m", "property": "relaxed structure and formation energy", "method": {"name": "r²SCAN+rVV10", "program": "dft", "known_error": "On compounds of Pa to Cm in our tests, with or without rVV10, it missed over 50 measured formation enthalpies by 0.07 to 0.08 eV per atom and 147 volumes by 2.2% on average. Its competing phases and elements may have used any of our builds. Put on one zero, their energies agreed within 0.13 meV per atom in nine of ten, but about one magnetic run in fifty ended in another state."}, "notes": ["A learned potential took the relaxation's first steps, and DFT finished it. No distortion of lower symmetry was looked for, except any that an order of spins or orbitals brings, so the crystal may be unstable against one.", "The values with spin–orbit coupling rest on a further run, with no atom moved and the spins started along c. All the others leave it out. With Pa to Cm we haven't tested the coupling's effect on the formation energy against measurement, and it can differ much between functionals and between programs.", "The hull is built from a list of measured and predicted phases of these elements, in the same method. Most of those were relaxed by a learned potential and then loosely by DFT, which in a few left the potential's cell as it was.", "In our tests the cohesive energies of Th to Cm missed by up to 1 eV per atom.", "A label such as Cs1 counts that element's sites, in the structure's order.", "The formation energy is relative to bcc Cs, bcc Li, tetragonal Pa and trigonal Se.", "Our list of phases has no other structure of this formula, so none was compared.", "Few compounds of Pa have been made, so a missing competing phase is likelier than usual.", "A partly filled 5f shell has several states in r²SCAN, and a calculation can end in one that is up to 0.1 eV per atom above the lowest, with another gap and another ranking of the magnetic orders.", "The moments on protactinium are the spins alone, without the orbital moment, which opposes the spin and is usually as large or larger. The real moments on protactinium, and their order, may be quite different, or they may vanish.", "Protactinium has no stable isotope, so this crystal is radioactive.", "With spin–orbit coupling a gap in r²SCAN+rVV10 is usually too narrow, so it needn't be nearer the real one than the gap without.", "r²SCAN+rVV10 can choose the wrong magnetic order, or give one to a crystal that really has none."], "values": {"formation_energy_eV_per_atom": -1.619, "energy_above_hull_meV_per_atom": 18, "cohesive_energy_eV_per_atom": 4.44, "band_gap_eV": 0.79, "gap_is_direct": true, "least_direct_gap_eV": 0.79, "density_g_per_cm3": 5.65, "volume_Å3_per_atom": 32.84, "magnetic_order": "antiferromagnetic", "kind_of_order_is_decided_in_this_method": true, "net_moment_μB_per_formula_unit": 0.0, "formation_energy_with_spin_orbit_eV_per_atom": -1.618, "band_gap_with_spin_orbit_eV": 0.63, "dimensions_of_bonding": 3, "is_polar": false, "nearest_neighbours_Å": {"Pa–Se": 2.88, "Li–Se": 2.95, "Cs–Se": 3.55}, "neighbours": {"Cs1": "6 Se (2 at 3.55 and 4 at 3.61 Å)", "Cs2": "6 Se (2 at 3.56, 2 at 3.57 and 2 at 3.60 Å)", "Li": "6 Se (2 at 2.95 and 4 at 3.02 Å) [LiSe₆ octahedron, angles 84 to 96°]", "Pa": "6 Se at 2.88 Å [PaSe₆ octahedron, angles 83 to 94°]", "Se1": "2 Pa at 2.88 Å, 1 Li at 2.95 Å and 3 Cs (1 at 3.55 and 2 at 3.57 Å)", "Se2": "2 Pa at 2.88 Å, 1 Li at 3.02 Å and 3 Cs (1 at 3.56, 1 at 3.60 and 1 at 3.61 Å)"}, "lowest_mixture_of_other_formulas": [{"formula": "Cs2PaSe3", "space_group": "C2/m", "share_of_atoms": 0.5, "formation_energy_eV_per_atom": -1.623, "structure_is_by_analogy": true}, {"formula": "CsLiPaSe3", "space_group": "Cmcm", "share_of_atoms": 0.5, "formation_energy_eV_per_atom": -1.65, "structure_is_from": "OQMD"}], "energy_above_that_mixture_meV_per_atom": 18}, "structure": {"cell": {"a": 7.404, "b": 12.855, "c": 8.63, "beta": 106.39}, "sites": [["Cs", "2a", 0, 0, 0], ["Cs", "4g", 0, 0.3418, 0], ["Li", "2d", 0, 0.5, 0.5], ["Pa", "4h", 0, 0.1671, 0.5], ["Se", "4i", 0.2177, 0, 0.683], ["Se", "8j", 0.2363, 0.3262, 0.6894]], "relaxed_in": "r²SCAN+rVV10", "before_relaxation": {"source": "a calculated one from the Alexandria database", "space_group": "C2/m", "cell": {"a": 7.474, "b": 12.972, "c": 8.697, "beta": 106.47}, "sites": [["Cs", "2a", 0, 0, 0], ["Cs", "4g", 0, 0.3406, 0], ["Li", "2d", 0, 0.5, 0.5], ["Pa", "4h", 0, 0.1672, 0.5], ["Se", "4i", 0.214, 0, 0.6816], ["Se", "8j", 0.2368, 0.325, 0.6868]]}}, "notes_on_the_results": {"notes": ["Through its 6 Se, Li shares edges with 6 Pa. Through its 6 Se, Pa shares edges with 3 Li and 3 Pa. That count leaves out Cs.", "The band gap is direct, at the zone-boundary point k = (0.5, 0.5, −0.5). The valence bands are as high at the zone-boundary point k = (0, 1, 0), to within 0.01 eV. r²SCAN puts the filled 5f levels of protactinium too high and the empty ones too low, so the real gap may be much wider than r²SCAN's. Here k is in the reciprocal axes of the conventional cell."]}, "run_times": {"relaxation_and_ground_state": ["The learned potential PET-MAD, first guess at the structure, which DFT may not use (12 atoms): 16 s on 4 vCPUs (AMD EPYC).", "r²SCAN+rVV10 single point (12 atoms, 30 k-points, spin-polarised): 41 s on 4 vCPUs (Intel Xeon).", "r²SCAN+rVV10 single point, 17 runs (light settings): from 10 s (12 atoms, 100 k-points) to 47 s (24 atoms, 48 k-points, spin-polarised) on 16 vCPUs, summing to 7.1 min.", "r²SCAN+rVV10 relaxation, 5 runs (12 atoms, spin-polarised): from 33 s (100 k-points, 2 steps) to 1.9 min (245 k-points, 2 steps) on 16 vCPUs, summing to 5.7 min.", "r²SCAN+rVV10 single point with band energies, 3 runs (12 atoms, spin-polarised): from 22 s (100 k-points, bands at 13 k-points) to 1.7 min (100 k-points, bands at 112 k-points) on 16 vCPUs, summing to 2.4 min.", "r²SCAN+rVV10+SOC single point with band energies, 2 runs (12 atoms, 40 k-points): 90 s (with a search for the band edges over many further k-points) and 95 s (bands at 11 k-points) on 16 vCPUs (Intel Xeon).", "Together these used 4.9 vCPU-hours."]}}